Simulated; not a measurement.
{"formula": "C20H24CuN2O4", "space_group": "P-1", "property": "band gap and magnetic moments under pressure", "method": {"name": "r²SCAN+rVV10, from cells of slightly less and more volume with the shape and atoms relaxed, at 0 K", "program": "dft", "known_error": "In our tests of r²SCAN on nine mostly stiff crystals without moments, the gap's dE/d ln V was on average 1.0 eV from the measured one and its dE/dP 7 meV per GPa, though a soft crystal's error per GPa can be many times that, and those tests say nothing of a magnet's slopes."}, "notes": ["Its molecules, chains or layers are only weakly bound to one another, so the modulus, and any slope per GPa, is rough.", "The remaining notes are on the crystal's structure and ground state.", "r²SCAN binds monovalent Cu in oxides too weakly against divalent Cu and the metal, by about 0.1 eV for each Cu atom in our test against measurement. So it makes Cu₂O unstable against CuO and Cu, though the real one is stable.", "Without a U, the gap in r²SCAN+rVV10 of a compound with moments on an open d shell can be several times too narrow.", "r²SCAN+rVV10 can choose the wrong magnetic order, or give one to a crystal that really has none."], "caution": "Some of these results are doubtful; see the notes after them.", "values": {"gap_slope_with_pressure_meV_per_GPa": 1.3, "gap_slope_with_log_volume_eV": -0.02, "least_direct_gap_slope_with_log_volume_eV": -0.03, "log_moment_slope_with_log_volume": null, "hydrostatic_bulk_modulus_GPa": 15.6}, "structure": {"cell": {"a": 5.508, "b": 7.801, "c": 11.08, "alpha": 67.68, "beta": 90.42, "gamma": 77.27}, "sites": [["N", "2i", 0.0342, 0.1545, 0.0983], ["H", "2i", 0.0398, 0.124, 0.5132], ["H", "2i", 0.0539, 0.362, 0.4691], ["H", "2i", 0.1019, 0.7628, 0.3156], ["H", "2i", 0.1441, 0.5032, 0.2483], ["H", "2i", 0.2452, 0.9035, 0.7818], ["H", "2i", 0.3379, 0.5239, 0.6794], ["H", "2i", 0.3268, 0.5696, 0.4272], ["H", "2i", 0.3313, 0.9888, 0.3578], ["H", "2i", 0.3696, 0.7595, 0.633], ["H", "2i", 0.4028, 0.4513, 0.0799], ["H", "2i", 0.4341, 0.2111, 0.5437], ["H", "2i", 0.5118, 0.8396, 0.2877], ["Cu", "1a", 0, 0, 0], ["C", "2i", 0.0736, 0.6965, 0.7504], ["C", "2i", 0.076, 0.7303, 0.5156], ["C", "2i", 0.1048, 0.821, 0.8089], ["C", "2i", 0.1138, 0.4017, 0.2081], ["C", "2i", 0.2141, 0.249, 0.0587], ["C", "2i", 0.2302, 0.7189, 0.4038], ["C", "2i", 0.2325, 0.6733, 0.6459], ["C", "2i", 0.2606, 0.3729, 0.1132], ["C", "2i", 0.3446, 0.2171, 0.9473], ["C", "2i", 0.4209, 0.8406, 0.3747], ["O", "2i", 0.2496, 0.1169, 0.8991], ["O", "2i", 0.477, 0.7131, 0.0927]], "relaxed_in": "r²SCAN+rVV10", "starting_structure": "a measured one from the Crystallography Open Database"}, "ground_state": {"method": "r²SCAN+rVV10", "program": "dft", "energy_above_hull_meV_per_atom": 136, "band_gap_eV": 1.77, "magnetic_order": "ferromagnetic", "kind_of_order_is_decided_in_this_method": false}, "notes_on_the_results": {"notes": ["With 2% less and more volume (steps of 0.02 in ln V), and the shape and atoms relaxed, in the same magnetic order, the pressure changes by +0.34 and −0.28 GPa, which is a bulk modulus of 15.6 GPa. Each 1% of volume changes a by 0.27%, b by 0.35% and c by 0.14%, and the angles too.", "The r²SCAN+rVV10 gap changes by 0 meV when squeezed and by 0 meV when stretched, so dE/d ln V is −0.02 eV and dE/dP is 1.3 meV per GPa.", "The least direct gap changes by +1 meV when squeezed and by 0 meV when stretched, so its dE/d ln V is −0.03 eV and its dE/dP is 1.7 meV per GPa.", "The moments are too weak for a slope, at 0.024 μB per atom. From the squeezed cell to the stretched one, the integral of the spin density's size is 0.024, 0.024 and 0.024 μB per atom.", "A slope of under 1 eV in the volume is within the method's error, so even its sign is unsure.", "The remaining notes are on the crystal's structure and ground state.", "Its volume ends 8% smaller than in the measured structure from which it began. The calculation leaves out thermal and zero-point expansion.", "The magnetic order is undecided, since the lowest states are too close to rank with confidence.", "The gap depends on the order: in r²SCAN+rVV10 and on the same k-points, another state, with opposed spins and no net moment, has a gap that is 0.08 eV wider."]}, "run_times": {"this_property": ["r²SCAN+rVV10 relaxation in a fixed cell, 11 runs (51 atoms, 105 k-points, spin-polarised): from 46 s (1 step) to 4.8 min (8 steps) on 16 vCPUs (Intel Xeon), summing to 31 min.", "r²SCAN+rVV10 single point with band energies, 3 runs (51 atoms, 105 k-points, bands at 78 k-points, spin-polarised): 68 s to 1.8 min each on 16 vCPUs (Intel Xeon), summing to 4.2 min.", "Together these used 9.2 vCPU-hours."]}}